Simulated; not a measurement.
{"formula": "LaNi2SbAs", "space_group": "P4/nmm", "property": "plasma frequency and Fermi velocity", "method": {"name": "r²SCAN", "program": "The DFT code and BoltzTraP2 26.3.1", "known_error": "In our tests on 28 metals, its plasma frequencies missed the measured ones by 13% in the median and were mostly too high, most of all in the magnets Fe and FeSn, at 1.7 and 2.6 times the measured."}, "notes": ["BoltzTraP2 interpolated the bands from 720 irreducible k-points. The sums over the Fermi surface are at 300 K, without spin–orbit coupling. The plasma frequency is Drude's, unscreened. All electrons are taken to have one mean free path λ, which isn't calculated. Correlations that make electrons heavier are left out."], "structure": {"origin_choice": 2, "cell": {"a": 4.393, "c": 9.692}, "sites": [["La", "2c", 0.25, 0.25, 0.2606], ["Ni", "2a", 0.75, 0.25, 0], ["Ni", "2c", 0.25, 0.25, 0.6007], ["Sb", "2c", 0.25, 0.25, 0.8673], ["As", "2b", 0.75, 0.25, 0.5]], "relaxed_in": "r²SCAN", "starting_structure": "a calculated one from the Open Quantum Materials Database"}, "values": {"plasma_frequency_eV": 3.57, "rms_fermi_velocity_1e5_m_per_s": 5.1, "resistivity_times_mean_free_path_1e-16_ohm_m2": 20.6, "lowest_plasma_frequency_eV": 2.34, "highest_plasma_frequency_eV": 4.04, "resistivity_times_mean_free_path_along_best_axis_1e-16_ohm_m2": 15.9, "resistivity_times_mean_free_path_along_worst_axis_1e-16_ohm_m2": 49.3}, "ground_state": {"method": "r²SCAN", "program": "dft", "energy_above_hull_meV_per_atom": 0, "magnetic_order": "none"}, "notes_on_the_results": {"notes": ["The plasma frequency is 4.04 eV in the ab plane and 2.34 along c, with a root mean square of 3.57. On their own k-mesh, these sums have 0.35 states per eV and atom at the Fermi level.", "The resistivity times λ is 15.9 × 10⁻¹⁶ Ω m² in the ab plane and 49.3 along c, with a harmonic mean of 20.6."]}, "run_times": {"this_property": ["r²SCAN single point with band energies (10 atoms, 256 k-points, bands at 50 k-points): 12 s on 4 vCPUs (AMD EPYC).", "r²SCAN single point with band energies, 6 runs (10 atoms, 256 k-points): from 12 s (bands at 126 k-points) to 26 s (bands at 720 k-points) on 16 vCPUs (AMD EPYC), summing to 1.9 min.", "BoltzTraP2, band interpolation and Boltzmann transport, 4 runs (10 atoms, 7 bands): from 3 s (50 irreducible k-points) to 6 s (720 irreducible k-points) on 4 vCPUs (AMD EPYC), summing to 16 s.", "Together these used 33 vCPU-minutes."]}}